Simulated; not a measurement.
{"formula": "Ca3V2Si4O14", "space_group": "C2/c", "property": "orbital make-up of the electronic states", "method": {"name": "r²SCAN+U (U = 1 eV on V), with Löwdin's projections of the states", "program": "our DFT code", "known_error": "In our tests on eleven compounds of Cr to Ni, VASP's U, which acts on other orbitals than our DFT code's, gave the d states 1 to 9 points more of the valence edge, in one made the lowest empty state another band's, and moved the d states' centre up by up to 0.4 eV and the anion's p down by up to 0.6 in the five where those were compared, while another choice of orbitals often changes a share by 10 to 60% of itself."}, "notes": ["Our DFT code projects the states on free atoms' orbitals, made orthogonal by Löwdin's method, and our own script averages over energy, so counts and shares are approximate.", "A shell's centre is the mean energy of the middle 80% of its filled states, over all its element's atoms, and its marks are the means around their 10% and 90% points. Its count includes its share of the bonds, so a formally empty shell has one too.", "What a shell has below the lowest energy that is counted, as in the 2s bands of N, O and F, is left out, so its count can be short.", "Energies are from the valence-band top, and states are counted down to −12 eV. A shell may have gaps between its marks, so its centre is a mean and needn't be a level. Weight in a distant band can pull a mark far out, and the centre too.", "The U lowers the filled states of the shell that it acts on and raises the empty ones, so these figures depend on its size.", "The shares of the highest filled and the lowest empty state are means over any states that are degenerate with them. Those within 0.3 eV can differ, since a flatter band nearby can outweigh that state.", "The rest of the states lies in shells that aren't named, such as most elements' outer s, or in no orbital, as between the atoms. Most metals' empty p shells aren't projected on, so their neighbours' counts and shares take in part of that weight.", "The empty d shell of Ca is projected on for the shares, and not for the counts.", "The d shell of Ca is wide enough to take in part of the neighbours' states, so its weight in the filled states can be too high.", "The remaining notes are on the crystal's structure and ground state.", "In our tests on oxides, the gap in r²SCAN with a U missed measured ones by 0.5 eV on average, and was about as often too wide as too narrow.", "r²SCAN+U can choose the wrong magnetic order, or give one to a crystal that really has none."], "caution": "The crystal's structure or ground state is in some doubt; see the notes after the results.", "structure": {"cell": {"a": 17.017, "b": 7.638, "c": 10.045, "beta": 124.01}, "sites": [["Ca", "4e", 0, 0.3463, 0.25], ["Ca", "8f", 0.2016, 0.0323, 0.4641], ["V", "4a", 0, 0, 0], ["V", "4e", 0, 0.8009, 0.25], ["Si", "8f", 0.1265, 0.3398, 0.6476], ["Si", "8f", 0.1746, 0.2915, 0.1516], ["O", "8f", 0.0547, 0.4056, 0.6913], ["O", "8f", 0.0724, 0.0291, 0.7266], ["O", "8f", 0.0846, 0.2014, 0.5003], ["O", "8f", 0.098, 0.1695, 0.0047], ["O", "8f", 0.1652, 0.4958, 0.0889], ["O", "8f", 0.1815, 0.2888, 0.3168], ["O", "8f", 0.2235, 0.2734, 0.8192]], "relaxed_in": "r²SCAN+U (U = 1 eV on V)", "starting_structure": "a calculated one from the Materials Project"}, "values": {"filled_shells": {"V 3d": {"electrons_per_atom": 3.1, "centre_eV": -2.27, "lower_mark_eV": -5.9, "upper_mark_eV": 0.0}, "Si 3p": {"electrons_per_atom": 0.9, "centre_eV": -6.93, "lower_mark_eV": -9.3, "upper_mark_eV": -4.6}, "O 2p": {"electrons_per_atom": 5.2, "centre_eV": -4.97, "lower_mark_eV": -8.0, "upper_mark_eV": -3.1}}, "shares_within_0.3_eV_of_the_valence_band_top_percent": {"V 3d": 77, "O 2p": 20, "Ca 3d": 1, "the rest": 2}, "shares_within_0.3_eV_of_the_conduction_band_bottom_percent": {"V 3d": 86, "O 2p": 10, "Ca 3d": 2, "Si 3p": 1, "the rest": 2}, "shares_of_the_highest_filled_state_percent": {"V 3d": 75, "O 2p": 21, "Ca 3d": 1, "the rest": 2}, "shares_of_the_lowest_empty_state_percent": {"V 3d": 89, "O 2p": 7, "Ca 3d": 2, "the rest": 2}}, "ground_state": {"method": "r²SCAN+U", "program": "our DFT code", "energy_above_hull_meV_per_atom": 44, "magnetic_order": "ferrimagnetic"}, "notes_on_the_results": {"notes": ["The remaining notes are on the crystal's structure and ground state.", "Its opposed V moments are equal, as in an antiferromagnet, and it counts as ferrimagnetic only because no symmetry relates their sites.", "Against the structure on which the magnetic orders were first compared, the lowest one's relaxation shifts atoms by up to 0.05 Å.", "The electrons with a U may settle in several states, and this is the lowest that a search found in this cell."]}, "run_times": {"this_property": ["Our DFT code, r²SCAN+U single point with density of states, 2 runs (46 atoms, 4×4×4 k-mesh, 9×9×9 k-mesh for the density of states, spin-polarised): 7.0 to 8.3 min each on 16 vCPUs.", "Of these, the runs added for the analysis of the shells (methods run: r²SCAN+U) used 2.2 vCPU-hours.", "Of these, the runs added for the analysis of the band edges (methods run: r²SCAN+U) used 1.9 vCPU-hours.", "A calculation may also rest on runs that weren't added for it."]}}